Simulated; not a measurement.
{"formula": "MgZrMn4", "space_group": "F-43m", "property": "Bader charges", "method": {"name": "r²SCAN, with Bader's analysis of the density", "program": "our DFT code", "known_error": "In our tests on over 100 crystals, our DFT code's and VASP's mean charges of an element differed by 0.01 e in the median, and by about 0.3 e at most, in perchlorates, where our DFT code's match a calculation with all the electrons."}, "notes": ["A Bader charge is not an oxidation state: in a salt it's usually smaller, and in an alloy it also counts how the atoms share the space.", "Our own script averages the atoms' charges, and gives any maximum of the density on a bond between two like atoms of a non-metal or metalloid to those atoms.", "Electrons between the atoms, as in an electride, count as an atom's unless the density has a maximum there.", "The remaining notes are on the crystal's structure and ground state.", "r²SCAN can give a metal moments that are too large, or that the real one lacks, and can choose the wrong order.", "r²SCAN's large moments on Mn made several metals' volumes over 5% too large in our tests."], "caution": "The crystal's structure or ground state is in some doubt; see the notes after the results.", "values": {"mean_charges_e": {"Mg": 1.53, "Zr": 1.07, "Mn": -0.65}, "mean_basin_volumes_Å3": {"Mg": 6.2, "Zr": 17.8, "Mn": 18.8}}, "structure": {"cell": {"a": 7.346}, "sites": [["Mg", "4a", 0, 0, 0], ["Zr", "4c", 0.25, 0.25, 0.25], ["Mn", "16e", 0.6248, 0.6248, 0.6248]], "relaxed_in": "r²SCAN", "starting_structure": "a calculated one from the Alexandria database"}, "ground_state": {"method": "r²SCAN", "program": "our DFT code", "energy_above_hull_meV_per_atom": 71, "magnetic_order": "antiferromagnetic"}, "notes_on_the_results": {"notes": ["The remaining notes are on the crystal's structure and ground state.", "In its magnetic order, a distortion strains the crystal by up to 0.5% and shifts atoms by up to 0.03 Å, which is averaged out in the structure that is given."]}, "run_times": {"this_property": ["Our DFT code, r²SCAN single point with Bader charges (12 atoms, 490 k-points, spin-polarised): 39 s on 16 vCPUs (AMD EPYC)."]}}